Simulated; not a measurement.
{"formula": "V7Ga", "space_group": "I4/mmm", "property": "surface energy and work function", "of": {"face": "(0 0 1)", "terminations": ["VGa, with 2 V at 1.59 Å beneath it as cut", "2 V, with 2 V at 1.44 Å and 2 V at 2.89 Å beneath it as cut"]}, "method": {"name": "r²SCAN on a slab", "program": "dft", "known_error": "In our r²SCAN tests on four faces of Fe and Ni, work functions were 0.25 to 1.0 eV too low, and Fe's mean surface energy matched measurement; other magnets' are untested."}, "notes": ["The slab was started in the crystal's magnetic order, and no other was tried at the face.", "The surface stress is rough: in our test on one face of a metal, it went from 0.8 to 1.9 N/m with the mesh and the thickness.", "The moments are sizes, for each element's outermost atoms, however deep those lie. Each is within a sphere whose radius is about 0.4 of its atom's shortest bond, so a change in that bond at the face changes the value by that alone.", "The cut breaks 38.8 V–V (2.65 to 3.18 Å) and 27.7 V–Ga (2.65 to 3.07 Å) bonds per nm², for the two new faces together.", "The slab's two sides differ, so its energy and stress are their means, and any pair of numbers is in the order of the terminations.", "The slab is bare and stoichiometric. A learned potential (PET-OMat) chose its cut and starting positions, from which r²SCAN relaxed it, with its middle held. A reconstruction may have been missed, and no other thickness was tried.", "The remaining notes are on the crystal's structure and ground state.", "r²SCAN can give a metal moments that are too large, or that the real one lacks, and can choose the wrong order."], "caution": "Some of these results are doubtful; see the notes after them.", "structure": {"cell": {"a": 4.246, "c": 12.129}, "sites": [["V", "2a", 0, 0, 0], ["V", "4e", 0, 0, 0.2471], ["V", "8g", 0, 0.5, 0.1309], ["Ga", "2b", 0, 0, 0.5]], "relaxed_in": "r²SCAN", "starting_structure": "a calculated one from the Alexandria database", "slab": {"atoms": 16, "thickness_A": 12.1, "surface_cell": {"a": 4.25, "b": 4.25, "gamma": 90.0}}}, "values": {"mean_surface_energy_J_per_m2": 2.0, "work_function_eV": [3.62, 3.9], "mean_tensile_surface_stress_averaged_over_directions_N_per_m": 1.7, "outer_atoms_move_out_from_slab_middle_A": [{"Ga": -0.07, "V": -0.01}, {"V": -0.05}], "moment_within_spheres_of_topmost_atoms_μB": [{"V": 2.2}, {"V": 1.88}], "their_moment_within_spheres_in_the_crystal_μB": [{"V": 0.0}, {"V": 1.03}]}, "ground_state": {"method": "r²SCAN", "program": "dft", "energy_above_hull_meV_per_atom": 40, "magnetic_order": "antiferromagnetic"}, "notes_on_the_results": {"notes": ["Those differ slightly, which adds to the error of any difference between the runs, and can by itself fail a check.", "The remaining notes are on the crystal's structure and ground state.", "The crystal lies 40 meV per atom above another structure of this formula, one from our own calculations in space group F4_132."]}, "run_times": {"this_property": ["The learned potential PET-OMat, first guess at the structure, which DFT may not use (8 atoms): 8 s on 4 vCPUs (Intel Xeon).", "The learned potential PET-OMat, screening and relaxations of candidate slabs, 3 runs (at most 96 atoms): from 26 s (1 face) to 3.2 min (14 faces) on 16 vCPUs, summing to 4.6 min.", "r²SCAN relaxation in a fixed cell (16 atoms, 81 k-points, spin-polarised, cell with vacuum, 6 steps): 5.0 min on 4 vCPUs (Intel Xeon 6975P-C).", "r²SCAN relaxation in a fixed cell, 2 runs (spin-polarised, cell with vacuum): 8.2 min (24 atoms, 81 k-points, 9 steps) and 11 min (48 atoms, 30 k-points, 7 steps) on 16 vCPUs (Intel Xeon).", "r²SCAN single point, 3 runs (spin-polarised): from 3.7 min (8 atoms, 1,782 k-points) to 8.8 min (8 atoms, 1,859 k-points) on 4 vCPUs (Intel Xeon), summing to 16 min.", "r²SCAN single point, 5 runs (spin-polarised): from 1.9 min (8 atoms, 1,768 k-points) to 11 min (48 atoms, 56 k-points, cell with vacuum) on 16 vCPUs (Intel Xeon), summing to 24 min.", "r²SCAN relaxation in a fixed cell, with its SCF unconverged (32 atoms, 36 k-points, spin-polarised, cell with vacuum): 33 min on 16 vCPUs (Intel Xeon).", "r²SCAN relaxation in a fixed cell (32 atoms, 36 k-points, spin-polarised, cell with vacuum, 6 steps): 66 min on 32 vCPUs (Intel Xeon).", "Together these used 58 vCPU-hours.", "These runs were for 4 cuts of its faces together."]}}